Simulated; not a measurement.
{"formula": "LiSr4Mo3O12", "space_group": "Im-3m", "property": "magnetic ground state among collinear orders", "method": {"name": "r²SCAN+U (U = 2.7 eV on Mo)", "program": "dft", "known_error": "On oxides and halides with a U in our tests, it told rightly whether a magnet has a net moment or is an antiferromagnet in 158 of 184, missed measured ordered moments by 0.3 μB on average, and gave an order to 10 of 11 that really have none. Its competing phases and elements may have used any of our builds. Put on one zero, their energies agreed within 0.13 meV per atom in nine of ten, but about one magnetic run in fifty ended in another state."}, "notes": ["The moments are spins alone, and a site's is that within a sphere whose radius is about 0.4 of its atom's shortest bond. That holds only a third to three quarters of a 4d or 5d ion's spin.", "A label such as O1 counts that element's sites, in the structure's order.", "The gap in r²SCAN+U may be too narrow, but a U on Mo or W can also open a gap in a crystal that is really a metal.", "A U can give moments to a compound with one d electron that really has none, as it does the metal SrVO₃, and VO₂, whose ions really pair."], "caution": "Some of these results are doubtful; see the notes after them.", "structure": {"cell": {"a": 7.969}, "sites": [["Li", "2a", 0, 0, 0], ["Sr", "8c", 0.25, 0.25, 0.25], ["Mo", "6b", 0, 0.5, 0.5], ["O", "12d", 0.25, 0, 0.5], ["O", "12e", 0.2651, 0, 0]], "relaxed_in": "r²SCAN+U (U = 2.7 eV on Mo)", "starting_structure": "a calculated one from the Alexandria database"}, "values": {"magnetic_order": "ferromagnetic", "kind_of_order_is_decided_in_this_method": true, "net_moment_μB_per_formula_unit": 3.0, "magnetisation_T": 0.14, "site_moments_μB": {"Mo": 0.5, "O1": 0.04}, "list_of_orders": [{"order": "parallel spins", "energy_meV_per_magnetic_atom": 0}, {"order": "spins opposed in 1/6 of the Mo–Mo pairs at 3.98 Å and 1/3 at 5.64 Å", "energy_meV_per_magnetic_atom": 3.6}, {"order": "spins opposed in 1/3 of the Mo–Mo pairs at 3.98 Å and half at 5.64 Å", "energy_meV_per_magnetic_atom": 7.7}, {"order": "spins opposed in 1/3 of the Mo–Mo pairs at 3.98 Å and 2/3 at 5.64 Å", "energy_meV_per_magnetic_atom": 7.9}, {"order": "spins opposed in all of the Mo–Mo pairs at 3.98 Å and none at 5.64 Å", "energy_meV_per_magnetic_atom": 23}]}, "ground_state": {"method": "r²SCAN+U", "program": "dft", "energy_above_hull_meV_per_atom": 11}, "notes_on_the_results": {"notes": ["By their coarse meshes of k-points, the list's energies can be several meV off.", "The pairs that O bridges at over 140° are Mo–O–Mo at 3.98 Å (180°).", "This is the lowest state found from seven collinear starts. The list's distances and energies, per Mo, are from rougher runs with fewer k-points, on the structure relaxed from parallel spins. With the full k-points, and relaxed only where that promised a gain, the best other state of short period (spins opposed in 1/3 of the pairs at 3.98 Å and half at 5.64 Å) lies 8.0 meV per Mo higher. An order that turns over less often, as with two layers up and two down, or unevenly, as with one spin in four, lies closer to parallel spins, at +3.9 meV per Mo with the full k-points, but isn't counted as the best other state. The list leaves out further states, from +16.0 up.", "The electrons with a U may settle in several states, and this is the lowest that a search found in this cell."]}}